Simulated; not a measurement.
{"formula": "LaMo2B6", "space_group": "Immm", "property": "electric field gradients and quadrupole couplings", "method": {"name": "r²SCAN", "program": "dft", "known_error": "In our tests on 74 crystals, 83 quadrupole couplings of various elements lay typically 10% from the measured ones, and within 25% four times in five, though small ones can be far off."}, "notes": ["The gradients are for atoms at rest. Vzz is the tensor's principal value of largest size. A coupling is the size of eQVzz/h, for the isotope's tabulated quadrupole moment Q (Stone, IAEA, INDC(NDS)-0833, 2021). A site's number counts its element's sites in the structure's order."], "caution": "Some of these results are doubtful; see the notes after them.", "structure": {"cell": {"a": 3.195, "b": 7.029, "c": 8.606}, "sites": [["La", "2a", 0, 0, 0], ["Mo", "4j", 0.5, 0, 0.345], ["B", "4h", 0, 0.1539, 0.5], ["B", "8l", 0, 0.2367, 0.305]], "relaxed_in": "r²SCAN", "starting_structure": "a calculated one from the Alexandria database"}, "values": {"sites": {"La": {"Vzz_1e21_V_per_m2": 11.1, "asymmetry": 0.55, "isotope": "139La", "quadrupole_coupling_size_MHz": 55.4, "highest_NQR_line_MHz": 11.5}, "Mo": {"Vzz_1e21_V_per_m2": 8.63, "asymmetry": 0.52, "isotope": "95Mo", "quadrupole_coupling_size_MHz": 4.59, "highest_NQR_line_MHz": 1.32}, "B1": {"Vzz_1e21_V_per_m2": 0.6, "asymmetry": 0.69, "Vzz_axis": "along b", "isotope": "11B", "quadrupole_coupling_size_MHz": 0.587, "highest_NQR_line_MHz": 0.316}, "B2": {"Vzz_1e21_V_per_m2": -0.68, "asymmetry": 0.32, "Vzz_axis": "at 37° to its shortest bond (to B)", "isotope": "11B", "quadrupole_coupling_size_MHz": 0.67, "highest_NQR_line_MHz": 0.341}}}, "ground_state": {"method": "r²SCAN", "program": "dft", "energy_above_hull_meV_per_atom": 67, "magnetic_order": "none"}, "notes_on_the_results": {"notes": ["By Löwdin's projections, B1's p orbital along the axis of Vzz holds 0.78 electrons, and the two across it 0.88 each on average; B2's p orbital along the axis of Vzz holds 0.91 electrons, and the two across it 0.80 each on average. These counts move charge from anions to cations, so they compare only between sites with like neighbours, and to about 0.03 electron. In our tests an imbalance of under 0.2 electron followed the gradient poorly.", "At La and Mo, a coarser mesh of k-points may change the gradient by up to a quarter, or by 0.04 × 10²¹ V/m² where it is small."]}, "run_times": {"this_property": ["r²SCAN single point with electric field gradients, 2 runs (9 atoms): 9 s (2,187 k-points) and 14 s (4,320 k-points) on 16 vCPUs (AMD EPYC).", "r²SCAN single point (9 atoms, 1,029 k-points): 20 s on 4 vCPUs (AMD EPYC).", "Together these used 7.5 vCPU-minutes."]}}